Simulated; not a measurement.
{"formula": "Cs2AgSnCl6", "space_group": "I4/mmm", "property": "relaxed structure and formation energy", "method": {"name": "r²SCAN+rVV10", "program": "dft"}, "notes": ["A learned potential took the relaxation's first steps, and DFT finished it. No distortion of lower symmetry was looked for, except any that an order of spins or orbitals brings, so the crystal may be unstable against one.", "The values with spin–orbit coupling rest on a further run, with no atom moved. All the others leave it out.", "The hull is built from a list of measured and predicted phases of these elements, in the same method. Most of those were relaxed by a learned potential and then loosely by DFT, which in a few left the potential's cell as it was.", "In our tests the cohesive energies of 22 transition metals missed by 0.4 eV per atom on average, and a compound carries its elements' errors in proportion.", "The states at the Fermi level are averaged over about 0.1 eV.", "A label such as Cl1 counts that element's sites, in the structure's order.", "The formation energy is relative to bcc Cs, fcc Ag, grey Sn and Cl₂ molecules.", "Our list of phases has no other structure of this formula, so none was compared."], "caution": "Some of these results are doubtful; see the notes after them.", "values": {"formation_energy_eV_per_atom": -1.64, "energy_above_hull_meV_per_atom": 54, "cohesive_energy_eV_per_atom": 3.25, "band_gap_eV": 0.0, "states_at_fermi_level_per_eV_per_atom": 0.13, "unenhanced_sommerfeld_coefficient_mJ_per_K2_per_mol_of_atoms": 0.31, "density_g_per_cm3": 4.04, "volume_Å3_per_atom": 29.0, "magnetic_order": "none", "formation_energy_with_spin_orbit_eV_per_atom": -1.637, "band_gap_with_spin_orbit_eV": 0.0, "states_at_fermi_level_with_spin_orbit_per_eV_per_atom": 0.13, "dimensions_of_bonding": 3, "is_polar": false, "nearest_neighbours_Å": {"Sn–Cl": 2.61, "Ag–Cl": 2.63, "Cs–Cl": 3.71}, "neighbours": {"Cs": "12 Cl (8 at 3.71 and 4 at 3.72 Å) [CsCl₁₂ cuboctahedron]", "Ag": "6 Cl (2 at 2.63 and 4 at 2.65 Å) [AgCl₆ octahedron]", "Sn": "6 Cl at 2.61 Å [SnCl₆ octahedron]", "Cl1": "1 Sn at 2.61 Å, 1 Ag at 2.63 Å (Sn–Cl–Ag 180°) and 4 Cs at 3.72 Å", "Cl2": "1 Sn at 2.61 Å, 1 Ag at 2.65 Å (Sn–Cl–Ag 180°) and 4 Cs at 3.71 Å"}, "lowest_mixture_of_other_formulas": [{"formula": "Cs2SnCl6", "space_group": "Fm-3m", "share_of_atoms": 0.9, "formation_energy_eV_per_atom": -1.883, "structure_is_from": "the Materials Project"}, {"formula": "Ag", "share_of_atoms": 0.1}], "energy_above_that_mixture_meV_per_atom": 54}, "structure": {"cell": {"a": 7.438, "c": 10.486}, "sites": [["Cs", "4d", 0, 0.5, 0.25], ["Ag", "2a", 0, 0, 0], ["Sn", "2b", 0, 0, 0.5], ["Cl", "4e", 0, 0, 0.2508], ["Cl", "8h", 0.2516, 0.2516, 0]], "relaxed_in": "r²SCAN+rVV10", "before_relaxation": {"source": "a calculated one from the Open Quantum Materials Database", "space_group": "I4/m", "cell": {"a": 7.551, "c": 10.698}, "sites": [["Cs", "4d", 0, 0.5, 0.25], ["Ag", "2a", 0, 0, 0], ["Sn", "2b", 0, 0, 0.5], ["Cl", "4e", 0, 0, 0.2525], ["Cl", "8h", 0.2467, 0.2569, 0]]}}, "notes_on_the_results": {"notes": ["The crystal's structure is within 0.1 Å of space group Fm-3m.", "The crystal's relaxation began in space group I4/m with 10 atoms in the primitive cell, and ended within 0.03 Å of the higher symmetry of space group I4/mmm.", "Through its 6 Cl, Ag shares corners with 6 Sn. Through its 6 Cl, Sn shares corners with 6 Ag. That count leaves out Cs.", "No lower state came from starting with parallel spins.", "In our runs, under 1% of the halogen-rich crystals that began from a measured structure were metals without moments. So the real crystal may distort, split its valences or take moments, and have a gap, though HSE06 seldom opened one in such a metal's own structure."], "on_the_method": {"known_error": "On compounds with a large volume per atom in our tests, it missed measured formation enthalpies by 0.06 eV per atom and volumes by 1.7% on average. Its competing phases and elements may have used any of our builds. Put on one zero, their energies agreed within 0.13 meV per atom in nine of ten, but about one magnetic run in fifty ended in another state."}}, "run_times": {"relaxation_and_ground_state": ["The learned potential PET-MAD, first guess at the structure, which DFT may not use (10 atoms): 15 s on 4 vCPUs (Intel Xeon).", "r²SCAN+rVV10 single point, 4 runs (10 atoms): from 9 s to 20 s (both of those: 4×4×4 k-mesh, spin-polarised, light settings) on 4 vCPUs (Intel Xeon), summing to 54 s.", "r²SCAN+rVV10 relaxation, 2 runs (10 atoms): 7 s (300 k-points, 4 steps) and 13 s (5×5×5 k-mesh, 6 steps) on 16 vCPUs.", "r²SCAN+rVV10 single point with band energies (10 atoms, 192 k-points, bands at 128 k-points): 14 s on 16 vCPUs (Intel Xeon).", "r²SCAN+rVV10 single point with density of states (10 atoms, 4×4×4 k-mesh, 8×8×8 k-mesh for the density of states): 14 s on 16 vCPUs (Intel Xeon).", "r²SCAN+rVV10+SOC single point with density of states (10 atoms, 4×4×4 k-mesh, 8×8×8 k-mesh for the density of states): 11 s on 16 vCPUs (AMD EPYC).", "Together these used 20 vCPU-minutes."]}}